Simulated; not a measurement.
{"formula": "NaFe2Mo3O12", "space_group": "P-1", "property": "electric field gradients and quadrupole couplings", "method": {"name": "r²SCAN+U (U = 2.5 eV on Fe and 2.7 eV on Mo)", "program": "dft", "known_error": "In our tests on 74 crystals, none a known magnet or with a U, 83 quadrupole couplings lay typically 10% from the measured ones, but small ones can be far off, and in four salts with nearly degenerate d orbitals Fe's Mössbauer splittings were mostly 1.6 to 3 times too large."}, "notes": ["The gradients are for atoms at rest. Vzz is the tensor's principal value of largest size. A coupling is the size of eQVzz/h, for the isotope's tabulated quadrupole moment Q (Stone, IAEA, INDC(NDS)-0833, 2021). A site's number counts its element's sites in the structure's order.", "The gradients are those of the magnetic state, whose order, uneven filling of the orbitals or slight distortion can give a site a gradient or an asymmetry that the structure's symmetry forbids. Where it makes a site's atoms differ, the largest is given. An NQR line leaves out the hyperfine field of that order, which would split it.", "The remaining notes are on the crystal's structure and ground state.", "In our tests on oxides, the gap in r²SCAN with a U missed measured ones by 0.5 eV on average, and was about as often too wide as too narrow.", "r²SCAN+U can choose the wrong magnetic order, or give one to a crystal that really has none."], "caution": "Some of these results are doubtful; see the notes after them.", "structure": {"cell": {"a": 6.828, "b": 6.884, "c": 11.704, "alpha": 77.03, "beta": 76.6, "gamma": 88.94}, "sites": [["Na", "2i", 0.1849, 0.11, 0.3705], ["Fe", "2i", 0.3088, 0.7947, 0.9069], ["Fe", "2i", 0.3198, 0.1873, 0.6889], ["Mo", "2i", 0.2041, 0.7052, 0.2422], ["Mo", "2i", 0.2492, 0.255, 0.9998], ["Mo", "2i", 0.3451, 0.7473, 0.6035], ["O", "2i", 0.0074, 0.7504, 0.9289], ["O", "2i", 0.0191, 0.1659, 0.7137], ["O", "2i", 0.1499, 0.842, 0.5385], ["O", "2i", 0.1723, 0.4505, 0.2922], ["O", "2i", 0.2835, 0.7612, 0.0797], ["O", "2i", 0.2768, 0.0962, 0.895], ["O", "2i", 0.3054, 0.4914, 0.66], ["O", "2i", 0.3297, 0.4993, 0.9196], ["O", "2i", 0.3505, 0.8638, 0.7305], ["O", "2i", 0.3871, 0.7959, 0.3035], ["O", "2i", 0.3862, 0.1755, 0.1122], ["O", "2i", 0.4184, 0.2024, 0.5012]], "relaxed_in": "r²SCAN+U (U = 2.5 eV on Fe and 2.7 eV on Mo)", "starting_structure": "a measured one from the Crystallography Open Database"}, "values": {"sites": {"Na": {"Vzz_1e21_V_per_m2": -1.12, "asymmetry": 0.78, "Vzz_axis": "towards a neighbouring O", "isotope": "23Na", "quadrupole_coupling_size_MHz": 2.82, "highest_NQR_line_MHz": 1.55}, "Fe1": {"Vzz_1e21_V_per_m2": -5.09, "asymmetry": 0.12}, "Fe2": {"Vzz_1e21_V_per_m2": 14.6, "asymmetry": 0.41}, "Mo1": {"Vzz_1e21_V_per_m2": -3.58, "asymmetry": 0.46, "isotope": "95Mo", "quadrupole_coupling_size_MHz": 1.9, "highest_NQR_line_MHz": 0.549}, "Mo2": {"Vzz_1e21_V_per_m2": -3.62, "asymmetry": 0.6, "isotope": "95Mo", "quadrupole_coupling_size_MHz": 1.93, "highest_NQR_line_MHz": 0.544}, "Mo3": {"Vzz_1e21_V_per_m2": 3.08, "asymmetry": 0.65, "isotope": "95Mo", "quadrupole_coupling_size_MHz": 1.64, "highest_NQR_line_MHz": 0.46}, "O1": {"Vzz_1e21_V_per_m2": 3.99, "asymmetry": 0.04, "isotope": "17O", "quadrupole_coupling_size_MHz": 2.47, "highest_NQR_line_MHz": 0.741}, "O2": {"Vzz_1e21_V_per_m2": 3.26, "asymmetry": 0.46, "isotope": "17O", "quadrupole_coupling_size_MHz": 2.02, "highest_NQR_line_MHz": 0.582}, "O3": {"Vzz_1e21_V_per_m2": -2.05, "asymmetry": 0.69, "isotope": "17O", "quadrupole_coupling_size_MHz": 1.27, "highest_NQR_line_MHz": 0.354}, "O4": {"Vzz_1e21_V_per_m2": 0.97, "asymmetry": 0.76, "isotope": "17O", "quadrupole_coupling_size_MHz": 0.603, "highest_NQR_line_MHz": 0.166}, "O5": {"Vzz_1e21_V_per_m2": 4.83, "asymmetry": 0.5, "isotope": "17O", "quadrupole_coupling_size_MHz": 2.99, "highest_NQR_line_MHz": 0.858}, "O6": {"Vzz_1e21_V_per_m2": 3.6, "asymmetry": 0.81, "isotope": "17O", "quadrupole_coupling_size_MHz": 2.23, "highest_NQR_line_MHz": 0.609}, "O7": {"Vzz_1e21_V_per_m2": -3.52, "asymmetry": 0.74, "isotope": "17O", "quadrupole_coupling_size_MHz": 2.18, "highest_NQR_line_MHz": 0.601}, "O8": {"Vzz_1e21_V_per_m2": 4.01, "asymmetry": 0.38, "isotope": "17O", "quadrupole_coupling_size_MHz": 2.48, "highest_NQR_line_MHz": 0.725}, "O9": {"Vzz_1e21_V_per_m2": 4.08, "asymmetry": 0.75, "isotope": "17O", "quadrupole_coupling_size_MHz": 2.53, "highest_NQR_line_MHz": 0.696}, "O10": {"Vzz_1e21_V_per_m2": 3.59, "asymmetry": 0.63, "isotope": "17O", "quadrupole_coupling_size_MHz": 2.23, "highest_NQR_line_MHz": 0.625}, "O11": {"Vzz_1e21_V_per_m2": 3.42, "asymmetry": 0.22, "isotope": "17O", "quadrupole_coupling_size_MHz": 2.12, "highest_NQR_line_MHz": 0.63}, "O12": {"Vzz_1e21_V_per_m2": -3.06, "asymmetry": 0.74, "isotope": "17O", "quadrupole_coupling_size_MHz": 1.9, "highest_NQR_line_MHz": 0.524}}}, "ground_state": {"method": "r²SCAN+U", "program": "dft", "energy_above_hull_meV_per_atom": 9, "magnetic_order": "antiferromagnetic"}, "notes_on_the_results": {"notes": ["Where the asymmetry is near 1, Vzz's sign and axis say little.", "The remaining notes are on the crystal's structure and ground state.", "The electrons with a U may settle in several states, and this is the lowest that a search found in this cell."]}, "run_times": {"this_property": ["r²SCAN+U single point with electric field gradients (72 atoms, 48 k-points, spin-polarised): 6.8 min on 16 vCPUs (AMD EPYC)."]}}